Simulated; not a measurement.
{"formula": "NaScCrCl6", "space_group": "C2/c", "property": "refractive index and optical absorption", "method": {"name": "r²SCAN+U+rVV10 by independent particles, moved to HSE06's gap, without excitons, local fields, phonons or spin–orbit coupling", "program": "dft", "known_error": "We have no test on magnets, and in our tests on 54 other crystals with direct gaps over 1.2 eV, it missed the refractive index measured below the gap by 3% on average."}, "notes": ["The onsets share the error of HSE06's gap. In our tests on 44 magnetic insulators of 3d metals, HSE06 missed the measured gap, mostly an edge of absorption, by 0.7 eV on average, and was usually too wide.", "Coordinates of k are in the reciprocal axes of the conventional cell.", "The remaining notes are on the crystal's structure and ground state.", "In our tests on five chlorides and bromides, the gap in r²SCAN with a U was up to 1.5 eV too narrow.", "r²SCAN+U+rVV10 can choose the wrong magnetic order, or give one to a crystal that really has none.", "With a U, an order of the d orbitals can distort a crystal far more than it really does."], "caution": "Some of these results are doubtful; see the notes after them.", "values": {"refractive_index_at_long_wavelengths": 1.76, "electronic_permittivity": 3.11, "refractive_index_at_589_nm": 1.79, "refractive_index_at_589_nm_by_polarisation": {"at 34° from c": 1.75, "at 36° from a": 1.8, "along b": 1.82}, "birefringence_at_long_wavelengths": 0.058, "birefringence_at_589_nm": 0.067, "abbe_number": 33, "onset_of_direct_absorption_at_1_per_μm_eV": 3.22, "onset_above_band_gap_eV": 0.06, "onset_of_direct_absorption_at_10_per_μm_eV": 6.1, "direct_absorption_at_589_nm_per_μm": 0, "efficiency_of_an_ideal_solar_cell_0.5_μm_thick_by_direct_absorption_percent": 0.8}, "structure": {"cell": {"a": 6.563, "b": 10.814, "c": 12.074, "beta": 92.14}, "sites": [["Na", "4a", 0, 0, 0], ["Sc", "4e", 0, 0.3294, 0.25], ["Cr", "4e", 0, 0.6683, 0.25], ["Cl", "8f", 0.1371, 0.4944, 0.8677], ["Cl", "8f", 0.1641, 0.1805, 0.3743], ["Cl", "8f", 0.1794, 0.1754, 0.8601]], "relaxed_in": "r²SCAN+U+rVV10 (U = 1 eV on Cr)", "starting_structure": "a calculated one from the Alexandria database"}, "ground_state": {"method": "r²SCAN+U+rVV10", "program": "dft", "energy_above_hull_meV_per_atom": 4, "magnetic_order": "ferromagnetic", "kind_of_order_is_decided_in_this_method": false}, "notes_on_the_results": {"notes": ["Every transition is moved up by 1.66 eV, which makes the least direct gap 3.18 eV, as in HSE06. The band gap in HSE06 is 3.16 eV, and without phonons nothing is absorbed between the two.", "The transition across r²SCAN+U+rVV10's least direct gap, at a point near k = (0.3, 0.61, 0.25), is forbidden or nearly so: its Kane energy 2|p|²/m is under 0.01 eV. No transition at that point up to 3.0 eV higher has a mean Kane energy of 1 eV.", "Some polarisation reaches 1 per μm at 3.21 eV, and each has done so by 3.69 eV. But they don't all reach it at once until 3.87 eV.", "Up to 10 eV, the mean ε₂, smoothed by 0.1 eV, has peaks of 0.38 at 3.8 eV, 0.39 at 5.0 eV, 2.7 at 6.9 eV and 3.7 at 8.6 eV.", "Sunlight (AM1.5G) offers 1.2 mA/cm² above the band gap of 3.16 eV, of which a film 500 nm thick on a mirror, with no reflection at its front, absorbs 0.3. With only the radiative loss of a perfect absorber with that gap, a film's efficiency would be 0.8%. That is as uncertain as the absorption near the edge.", "The shift exceeds the gap that it corrects, so the strength of the absorption near the edge is uncertain. Where that absorption is strong, the index is uncertain too, even at long wavelengths. In a magnet one shift for all transitions is crude, and those within an ion's own shell, which colour many such crystals, are missing.", "The remaining notes are on the crystal's structure and ground state.", "The crystal's relaxation began in space group P-31c with 18 atoms in the primitive cell, and didn't keep that symmetry.", "The magnetic order is undecided, since the lowest states are too close to rank with confidence."]}, "run_times": {"this_property": ["HSE06 single point with band energies (18 atoms, 24 k-points, bands at 3 k-points, spin-polarised): 29 s on 16 vCPUs (AMD EPYC).", "r²SCAN+U+rVV10 single point with independent-particle optics (18 atoms, 108 k-points, 179 bands, k·p interpolation between the k-points, spin-polarised): 42 s on 16 vCPUs (AMD EPYC).", "r²SCAN+U+rVV10 single point with independent-particle optics (18 atoms, 108 k-points, 1 k-point for the optics, 51 empty bands, spin-polarised): 32 s on 16 vCPUs (AMD EPYC).", "Together these used 27 vCPU-minutes."]}}